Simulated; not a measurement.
{"formula": "Zr2Fe3Ni4", "space_group": "C2/m", "property": "magnetic moments under pressure", "method": {"name": "r²SCAN, from cells of slightly less and more volume with the shape and atoms relaxed, at 0 K", "program": "dft", "known_error": "In our tests of r²SCAN on three strongly magnetic metals, the net moment's fall with pressure was within 12% of the measured one in two of them, but three times too small in YFe₂, and in 29 crystals whose d ln m/d ln V was 1 or more, another meta-GGA found no magnetic order in half, and typically differed by a factor of two in the rest."}, "notes": ["The remaining notes are on the crystal's structure and ground state.", "r²SCAN puts the magnetic metals Cr, Fe and Co too low in energy beside many of their compounds, so one that has been made can seem unstable, most of all where that element is among its competing phases.", "r²SCAN can give a metal moments that are too large, or that the real one lacks, and can choose the wrong order."], "caution": "The crystal's structure or ground state is in some doubt; see the notes after the results.", "structure": {"cell": {"a": 4.716, "b": 8.327, "c": 6.417, "beta": 108.35}, "sites": [["Zr", "4i", 0.3751, 0, 0.7181], ["Fe", "2a", 0, 0, 0], ["Fe", "4e", 0.25, 0.25, 0], ["Ni", "8j", 0.1425, 0.1649, 0.3404]], "relaxed_in": "r²SCAN", "starting_structure": "a calculated one, made by putting other elements into a structure from the Materials Project or the Crystallography Open Database and relaxing it with the learned potential PET-OMat"}, "values": {"log_moment_slope_with_log_volume": 1.2, "hydrostatic_bulk_modulus_GPa": 161}, "ground_state": {"method": "r²SCAN", "program": "dft", "energy_above_hull_meV_per_atom": 57, "magnetic_order": "ferromagnetic", "kind_of_order_is_decided_in_this_method": false}, "notes_on_the_results": {"notes": ["With 2% less and more volume (steps of 0.02 in ln V), and the shape and atoms relaxed, in the same magnetic order, the pressure changes by +3.37 and −3.08 GPa, which is a bulk modulus of 161 GPa. Each 1% of volume changes a by 0.34%, b by 0.33% and c by 0.41%, and the angles too.", "The integral of the spin density's size, which is 1.25 μB per atom, changes by −2.42% when squeezed and by +2.38% when stretched, so d ln m/d ln V is 1.20. The net moment changes by −0.147 and +0.143 μB per formula unit.", "The remaining notes are on the crystal's structure and ground state.", "The magnetic order is undecided, since the lowest states are too close to rank with confidence."]}, "run_times": {"this_property": ["r²SCAN relaxation in a fixed cell, 9 runs (9 atoms, 756 k-points, spin-polarised): from 28 s (1 step) to 2.3 min (3 steps) on 16 vCPUs, summing to 8.2 min."]}}